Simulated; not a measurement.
{"formula": "La4Ni3In16", "space_group": "P4/mmm", "property": "relaxed structure and formation energy", "method": {"name": "r²SCAN", "program": "dft", "known_error": "On alloys and other crystals with few anions or none in our tests, it missed measured formation enthalpies by 0.05 eV per atom and volumes by 1.5% on average. Its competing phases and elements may have used any of our builds. Put on one zero, their energies agreed within 0.13 meV per atom in nine of ten, but about one magnetic run in fifty ended in another state."}, "notes": ["A learned potential took the relaxation's first steps, and DFT finished it. No distortion of lower symmetry was looked for, except any that an order of spins or orbitals brings, so the crystal may be unstable against one.", "The hull is built from a list of measured and predicted phases of these elements, in the same method. Most of those were relaxed by a learned potential and then loosely by DFT, which in a few left the potential's cell as it was.", "In our tests the cohesive energies of 22 transition metals missed by 0.4 eV per atom on average, and a compound carries its elements' errors in proportion.", "The states at the Fermi level are averaged over about 0.1 eV.", "A label such as Ni1 counts that element's sites, in the structure's order.", "The formation energy is relative to double hcp La, ferromagnetic fcc Ni and tetragonal In.", "Our list of phases has no other structure of this formula, so none was compared."], "structure": {"cell": {"a": 6.697, "c": 12.31}, "sites": [["La", "4i", 0, 0.5, 0.1951], ["Ni", "1a", 0, 0, 0], ["Ni", "2e", 0, 0.5, 0.5], ["In", "2g", 0, 0, 0.2155], ["In", "2h", 0.5, 0.5, 0.1968], ["In", "4j", 0.2732, 0.2732, 0], ["In", "8r", 0.2527, 0.2527, 0.3835]], "relaxed_in": "r²SCAN", "before_relaxation": {"source": "a calculated one from the Alexandria database", "space_group": "P4/mmm", "cell": {"a": 6.748, "c": 12.433}, "sites": [["La", "4i", 0, 0.5, 0.1954], ["Ni", "1a", 0, 0, 0], ["Ni", "2e", 0, 0.5, 0.5], ["In", "2g", 0, 0, 0.2143], ["In", "2h", 0.5, 0.5, 0.1965], ["In", "4j", 0.273, 0.273, 0], ["In", "8r", 0.2527, 0.2527, 0.3828]]}}, "values": {"formation_energy_eV_per_atom": -0.469, "energy_above_hull_meV_per_atom": 23, "cohesive_energy_eV_per_atom": 3.43, "band_gap_eV": 0.0, "states_at_fermi_level_per_eV_per_atom": 0.42, "unenhanced_sommerfeld_coefficient_mJ_per_K2_per_mol_of_atoms": 0.98, "density_g_per_cm3": 7.73, "volume_Å3_per_atom": 24.0, "magnetic_order": "none", "dimensions_of_bonding": 3, "is_polar": false, "nearest_neighbours_Å": {"Ni–In": 2.59, "In–In": 2.87, "La–In": 3.31}, "neighbours": {"La": "12 In at 3.31 to 3.38 Å", "Ni1": "6 In (4 at 2.59 and 2 at 2.65 Å) [octahedron]", "Ni2": "8 In at 2.77 Å [cube]", "In1 and In3": "1 Ni at 2.59 to 2.65 Å, 4 In at 3.04 to 3.24 Å and 4 La at 3.36 to 3.38 Å", "In2": "8 In (4 at 3.24 and 4 at 3.28 Å) and 4 La at 3.35 Å [cuboctahedron]", "In4": "2 Ni at 2.77 Å, 7 In at 2.87 to 3.38 Å and 2 La at 3.31 Å"}, "shortest_distances_of_other_pairs_Å": {"La–Ni": 3.75}, "lowest_mixture_of_other_formulas": [{"formula": "LaNiIn4", "space_group": "Cmcm", "share_of_atoms": 0.587, "formation_energy_eV_per_atom": -0.494, "structure_is_from": "the Materials Project"}, {"formula": "LaIn3", "space_group": "P6_3/mmc", "share_of_atoms": 0.304, "formation_energy_eV_per_atom": -0.598, "structure_is_by_analogy": true}, {"formula": "Ni3In7", "space_group": "Im-3m", "share_of_atoms": 0.109, "formation_energy_eV_per_atom": -0.183, "structure_is_from": "the Materials Project"}], "energy_above_that_mixture_meV_per_atom": 23}, "notes_on_the_results": {"notes": ["The relaxed crystal is itself among the listed phases, one from Alexandria.", "No lower state came from starting with parallel or opposed spins."]}, "run_times": {"relaxation_and_ground_state": ["The learned potential PET-OMat, first guess at the structure, which DFT may not use (23 atoms): 6 s on 4 vCPUs (AMD EPYC).", "r²SCAN single point, 2 runs (23 atoms): 26 s (64 k-points, light settings) and 41 s (16 k-points, spin-polarised) on 4 vCPUs (Intel Xeon).", "r²SCAN single point, 9 runs: from 18 s (23 atoms, 192 k-points) to 71 s (46 atoms, 32 k-points, spin-polarised, light settings) on 16 vCPUs (Intel Xeon), summing to 5.4 min.", "r²SCAN relaxation (23 atoms, 64 k-points, 4 steps): 24 s on 16 vCPUs (Intel Xeon).", "r²SCAN single point with band energies (23 atoms, 100 k-points, bands at 63 k-points): 25 s on 16 vCPUs (Intel Xeon).", "Together these used 1.7 vCPU-hours."]}}